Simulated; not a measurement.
{"molecule": "InH(NMe3)", "what": "The cross section and rate for the ionisation of hydrido(trimethylamine)indium by electrons, with its polarisability, in the gas", "formula": "C3H10InN", "ligands": {"NMe3": "trimethylamine"}, "about": "Each species is calculated as one molecule in vacuum, in its lowest form found. Molecules are chosen to fill series, and some have never been made.", "series": ["The ions of MH(NMe3), in the gas", "The ions of In(NMe3)X, in the gas", "The ions of InHL (L neutral), in the gas", "The ions of InHₙ(NMe3), in the gas"], "method": {"structure": "The lowest form found of the neutral, a singlet, from starts that the learned potential OrbMol-v2 proposed. It was relaxed in ωB97X-D3(BJ), in PySCF.", "cross_section": "The binary-encounter-Bethe (BEB) model of Kim and Rudd (Phys. Rev. A 50, 3954), a formula with no fitted constant, on the binding and kinetic energies of Hartree–Fock orbitals from PySCF 2.15.1. Those are in def2-TZVP. The level with the largest share (99%) of the orbital that ωB97X-D3(BJ)'s ion lacks is moved to ωB97M-V's vertical ionisation energy, as is any that lies above that, and the others keep Hartree–Fock's energies, which are often too deep. The rates depend strongly on those levels, so they're rougher than the peak. It's the total over all the ions that a collision gives, but leaves out excitation followed by autoionisation. Orbitals of like energies are listed together. Atoms beyond Ne have that basis uncontracted, and SBKJC core potentials, after Huo and Kim (Chem. Phys. Lett. 319, 576). Ionisation from those cores is left out.", "on_G₀W₀'s_levels": "The same sum, on ωB97X-D3(BJ)'s orbitals in that basis, with their binding energies from PySCF's G₀W₀ (density-fitted, by analytic continuation), and with no level moved. Each estimates a band of the photoelectron spectrum, without spin–orbit coupling, though beyond about 20 eV a real band often breaks up into satellites. Levels that DFT puts deeper than 40 eV only keep DFT's energies, and are marked so. A level's make-up is Löwdin's, in the free atoms' orbitals.", "dipole_and_polarisability": "ωB97M-V without its VV10 term, in PySCF, with all electrons in x2c-TZVPPall and diffuse functions. The polarisability is the electronic part alone, from the dipole in small static fields."}, "checks_against_measurements": ["On 13 measured peak cross sections of main-group molecules (etchants, CO2 and halides of Si, Ga, Ge and Sn), BEB on Hartree–Fock's levels is off by a mean of 1.54 Å² (20.6%), and it misses the limits that were set beforehand (20% in values, 50% in their differences, and 85% of those with the right sign). Its mean signed error is -9.8%, and its largest is 3.71 Å². Its differences between related molecules are 38% off, and 10 of the 11 that are clearly not zero have the right sign. On those 13, BEB on G₀W₀'s levels is off by 22.7%, and misses the limits too. On 7 more (alcohols, oxides of nitrogen and C2H2), which are too few to judge, the two are off by 12.5% and 20.6%, or 16.1% and 19.5% with a rough value for SiMe4.", "The rates, and the cross sections away from the peak, aren't checked.", "On 240 measured photoelectron bands up to 20 eV, of 50 small closed-shell molecules with no metal (matched in order), G₀W₀ is off by a mean of 0.24 eV (1.6%) and at most 1.0 eV, which passes the limit of 3% that was set beforehand. On 58 measured first bands of closed shells, many with heavy atoms, G₀W₀ is off by a mean of 0.15 eV (1.3%) and at most 0.5 eV, which passes the limit of 3% that was set beforehand. Radicals' aren't checked.", "On 16 measured polarisabilities (of hydrides, halides, three metallocenes and OsO4), ωB97M-V is off by a mean of 0.31 Å³ (3.6%), which passes the limit of 6% that was set beforehand, as do its trends. It had no case like this one, so this counts as unchecked."], "vertical_ionisation_energy_eV": {"ωB97M-V": 6.94, "PBE0-D3(BJ)": 6.8, "r²SCAN-D4": 6.77, "B2GP-PLYP-D3(BJ)": 6.87, "CCSD(T)": 6.97}, "Hartree–Fock_orbitals_[binding_eV,kinetic_eV,electrons]": [[6.7, 16.2, 2, "moved to the ionisation energy"], [10.5, 33.8, 2], [12.4, 23.8, 2], [14.4, 35.4, 4], [14.7, 29.5, 2], [15.5, 27.8, 4], [17.9, 31.0, 4], [18.5, 26.6, 2], [22.7, 38.8, 2], [26.5, 78.7, 2], [26.5, 112.8, 6], [26.5, 121.0, 2], [26.6, 52.8, 2], [26.7, 95.0, 2], [34.3, 46.5, 2], [96.0, 89.6, 6], [143.3, 59.8, 2], [306.6, 435.9, 6], [424.4, 601.9, 2]], "BEB_cross_section_Å²": {"8 eV": 0.505, "10 eV": 1.42, "12 eV": 2.33, "15 eV": 3.76, "20 eV": 6.73, "30 eV": 11.1, "50 eV": 14.7, "70 eV": 15.4, "100 eV": 14.9, "200 eV": 11.9, "500 eV": 7.09, "1000 eV": 4.34}, "its_peak": {"eV": 72, "Å²": 15.4}, "BEB_rate_coefficient_for_Maxwellian_electrons_m³_per_s": {"kT = 2 eV": {"value": 1.5e-15, "with_the_methods'_highest_and_lowest_ionisation_energies": [1.5e-15, 1.7e-15]}, "kT = 3 eV": {"value": 7.1e-15, "with_the_methods'_highest_and_lowest_ionisation_energies": [7e-15, 7.7e-15]}, "kT = 5 eV": {"value": 3e-14, "with_the_methods'_highest_and_lowest_ionisation_energies": [3e-14, 3.2e-14]}, "kT = 10 eV": {"value": 1.2e-13, "with_the_methods'_highest_and_lowest_ionisation_energies": [1.2e-13, 1.3e-13]}}, "on_G₀W₀'s_levels": {"G₀W₀_levels_[binding_eV,kinetic_eV,electrons,make-up]": [[6.9, 17.8, 2, "38% In 5p, 31% In 5s"], [9.5, 38.7, 2, "47% N 2p, 31% H 1s"], [11.8, 21.4, 2, "51% In 5s, 32% H 1s"], [13.6, 35.6, 4, "51% C 2p, 30% H 1s"], [13.9, 30.2, 2, "57% C 2p, 41% H 1s"], [14.7, 28.6, 4, "60% C 2p, 35% H 1s"], [16.6, 32.0, 4, "50% C 2p, 23% H 1s"], [16.9, 26.4, 2, "48% C 2p, 23% N 2p"], [20.4, 40.0, 2, "36% H 1s, 23% C 2p"], [23.1, 120.3, 10, "99% In 4d"], [23.6, 39.2, 4, "46% C 2s, 30% H 1s"], [29.3, 47.2, 2, "43% N 2s, 26% C 2s"], [83.7, 89.9, 6, "100% In 4p", "DFT's"], [126.9, 60.5, 2, "100% In 4s", "DFT's"], [280.6, 435.5, 6, "99% C 1s", "DFT's"], [393.2, 601.4, 2, "100% N 1s", "DFT's"]], "BEB_cross_section_Å²": {"8 eV": 0.481, "10 eV": 1.41, "12 eV": 2.41, "15 eV": 4.13, "20 eV": 7.57, "30 eV": 12.5, "50 eV": 16.5, "70 eV": 17.2, "100 eV": 16.6, "200 eV": 13.1, "500 eV": 7.8, "1000 eV": 4.77}, "its_peak": {"eV": 70, "Å²": 17.2}, "BEB_rate_coefficient_for_Maxwellian_electrons_m³_per_s": {"kT = 2 eV": 1.5e-15, "kT = 3 eV": 7.5e-15, "kT = 5 eV": 3.3e-14, "kT = 10 eV": 1.4e-13}, "agreement": "Its first level, at 6.94 eV, is within 1% of ωB97M-V's vertical ionisation energy. Its peak is 11% above that on Hartree–Fock's levels, and its rate at kT = 3 eV is 6% above theirs."}, "in_ωB97M-V": {"dipole_moment_D": 3.7, "mean_polarisability_Å³": 15.6}, "atoms_in_ωB97X-D3(BJ)_Å": "In 0.000 0.000 0.000; H -1.261 -0.119 -1.356; C 2.366 2.075 -1.075; N 1.117 1.573 -1.646; C 0.171 2.660 -1.891; C 1.363 0.799 -2.862; H 2.883 2.768 -1.768; H 3.036 1.232 -0.849; H 2.157 2.603 -0.133; H -0.050 3.176 -0.944; H 0.575 3.402 -2.608; H -0.765 2.242 -2.288; H 2.020 -0.053 -2.629; H 0.408 0.411 -3.243; H 1.850 1.411 -3.646", "run_times": ["ωB97X-D3(BJ) relaxations of a neutral species, with its vibrations, and its single points in four functionals and with spin–orbit coupling, and its ions at that structure, its Hartree–Fock orbitals and its dipole in small fields, in PySCF (15 atoms): 514 s on 8 vCPUs (AMD EPYC).", "ωB97X-D3(BJ) single points of a neutral and its cation, with the neutral's Hartree–Fock orbitals and G0W0 levels, in PySCF (15 atoms): 93 s on 4 vCPUs (AMD EPYC)."]}